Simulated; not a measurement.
{"formula": "Zr6Co2Sn", "space_group": "Immm", "property": "plasma frequency and Fermi velocity", "method": {"name": "r²SCAN", "program": "The DFT code and BoltzTraP2 26.3.1", "known_error": "In our tests on 28 metals, its plasma frequencies missed the measured ones by 13% in the median and were mostly too high, most of all in the magnets Fe and FeSn, at 1.7 and 2.6 times the measured."}, "notes": ["BoltzTraP2 interpolated the bands from 677 irreducible k-points. The sums over the Fermi surface are at 300 K, without spin–orbit coupling. The plasma frequency is Drude's, unscreened. All electrons are taken to have one mean free path λ, which isn't calculated. Correlations that make electrons heavier are left out.", "These are the figures of the magnetic order that is given, and can change much with that order.", "The remaining notes are on the crystal's structure and ground state.", "r²SCAN puts the magnetic metals Cr, Fe and Co too low in energy beside many of their compounds, so one that has been made can seem unstable, most of all where that element is among its competing phases.", "r²SCAN can give a metal moments that are too large, or that the real one lacks, and can choose the wrong order."], "caution": "The crystal's structure or ground state is in some doubt; see the notes after the results.", "structure": {"cell": {"a": 8.399, "b": 8.716, "c": 10.048}, "sites": [["Zr", "8l", 0, 0.3001, 0.2371], ["Zr", "8m", 0.1853, 0, 0.1722], ["Zr", "8n", 0.3015, 0.3135, 0], ["Co", "4g", 0, 0.1655, 0], ["Co", "4i", 0, 0, 0.3751], ["Sn", "2b", 0, 0.5, 0.5], ["Sn", "2d", 0.5, 0, 0.5]], "relaxed_in": "r²SCAN", "starting_structure": "a calculated one from the Alexandria database"}, "values": {"plasma_frequency_eV": 1.99, "rms_fermi_velocity_1e5_m_per_s": 1.81, "resistivity_times_mean_free_path_1e-16_ohm_m2": 24.6, "lowest_plasma_frequency_eV": 1.87, "highest_plasma_frequency_eV": 2.13, "resistivity_times_mean_free_path_along_best_axis_1e-16_ohm_m2": 22.8, "resistivity_times_mean_free_path_along_worst_axis_1e-16_ohm_m2": 27.2, "spin_polarisation_of_current_percent": 20}, "ground_state": {"method": "r²SCAN", "program": "dft", "energy_above_hull_meV_per_atom": 116, "magnetic_order": "ferrimagnetic", "kind_of_order_is_decided_in_this_method": false}, "notes_on_the_results": {"notes": ["The plasma frequency is 2.13 eV along c, 1.96 along b and 1.87 along a, with a root mean square of 1.99.", "The resistivity times λ is 22.8 × 10⁻¹⁶ Ω m² along c, 24.1 along b and 27.2 along a, with a harmonic mean of 24.6.", "The mean plasma frequency is 1.54 eV for the majority spin and 1.26 eV for the minority spin, which add in squares. In these sums the two spins have 0.65 and 0.30 states per eV and atom, with root-mean-square velocities of 1.70 and 2.04 × 10⁵ m/s. With one relaxation time, the current's spin polarisation is 20%, in favour of the majority spin.", "The remaining notes are on the crystal's structure and ground state.", "The magnetic order is undecided, since the lowest states are too close to rank with confidence."]}, "run_times": {"this_property": ["r²SCAN single point with band energies, 8 runs (18 atoms, 256 k-points, spin-polarised): from 69 s (bands at 38 k-points) to 5.4 min (bands at 320 k-points) on 16 vCPUs, summing to 22 min.", "BoltzTraP2, band interpolation and Boltzmann transport, 4 runs (18 atoms, 29 bands): from 3 s (38 irreducible k-points) to 6 s (677 irreducible k-points) on 4 vCPUs (AMD EPYC), summing to 17 s.", "Together these used 6.0 vCPU-hours."]}}